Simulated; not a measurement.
{"formula": "SnS2", "space_group": "P-3m1", "property": "the electronic and static permittivities, Born charges and optical vibrations at Γ", "method": {"name": "the dielectric response, starting from the crystal as relaxed in HSE06", "program": "our DFT code", "run_in": "HSE06", "as_run": ["Our DFT code calculated the response to a field and the vibrations at Γ by perturbation theory in HSE06, for the relaxed crystal."], "by_quantity": ["birefringence: HSE06, of the electrons alone, at long wavelengths; in size", "refractive index: HSE06, of the electrons alone, at long wavelengths"], "in_general": "Perturbation theory gives the electronic permittivity and, except in most magnets, the Born charges. Where it can't take the ground state's functional, another stands in. Harmonic vibrations give the ions' part. Against measurements, r²SCAN's electronic permittivity was typically 5% off (HSE06's 2%), at worst 31% high or 66% low, and the top frequency 3%. Across 120 crystals, r²SCAN's static permittivity was typically 4% off below 20, and 21% above. Our DFT code gives the electrons' response and force constants. A repeat uses VASP. Our own scripts take slopes where runs give only forces or Berry phases, impose symmetry and sum rules, find the modes, and apply Gonze and Lee's formulas."}, "notes": ["Our DFT code calculated the response to a field and the vibrations at Γ by perturbation theory in HSE06, for the relaxed crystal."], "values": {"electronic_permittivity": 5.27, "static_permittivity": 11.0, "refractive_index": 2.296, "birefringence": 0.719, "lowest_optical_vibration_at_Γ_in_cm⁻¹": 200, "highest_vibration_at_Γ_without_the_longitudinal_shift_in_cm⁻¹": 355, "highest_vibration_at_Γ_with_the_longitudinal_shift_in_cm⁻¹": 366}, "structure": {"cell": {"a": 3.665, "c": 6.786}, "sites": [["Sn", "1a", 0, 0, 0], ["S", "2d", "1/3", "2/3", 0.2133]], "relaxed_in": "HSE06", "starting_structure": "a measured one from the Crystallography Open Database"}, "notes_on_the_results": {"notes": ["Electronic permittivity ε∞, with the ions held: 6.30 in the plane of a and b and 3.21 along c, with a mean of 5.27. Well below the gap and above the vibrations, the mean gives a refractive index of 2.296, and the birefringence is 0.719, with the lower index for a field along c.", "Born charges in e, as means over directions: Sn +3.75 (principal values +1.29, +4.99 and +4.99), S −1.88 (principal values −2.49, −2.49 and −0.64).", "Static permittivity, with the ions free and the cell held: 14.8 in the plane of a and b and 3.41 along c, with a mean of 11.0. Of the 5.76 that the ions add to the mean, 5.69 comes from the vibration at 209 cm⁻¹ (kinetic energy 65% S and 35% Sn). The polar vibrations' mean frequency, weighted by what each adds and taken over inverse squares, is 210 cm⁻¹.", "Optical vibrations at Γ, without the longitudinal shift, in cm⁻¹: 200 (×2), 209* (×2), 317, 355*. Those marked * are infrared-active. The lowest one's kinetic energy is 100% S, and the highest one's 65% S and 35% Sn. With the field that a long polar wave brings, the highest frequency in any direction is 366 cm⁻¹."]}, "run_times": {"this_calculation": ["Our DFT code, HSE06 DFPT Γ-point phonons with their ground state (3 atoms, 243 k-points): 1.9 min on 16 vCPUs (Intel Xeon).", "Our DFT code, HSE06 single point (3 atoms, 75 k-points): 21 s on 16 vCPUs (Intel Xeon).", "Our DFT code, HSE06 DFPT permittivity and Born charges with their ground state (3 atoms, 75 k-points, 864-point k-mesh for the field's response in a reduced basis, 32-point k-mesh for the exact exchange in that response): 3.1 min on 16 vCPUs (Intel Xeon).", "Together these used 86 vCPU-minutes."]}}